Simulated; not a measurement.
{"material": "amorphous SiO₂/largely crystalline HfO₂ with an oxide layer of Ga", "family": "dipole layers between amorphous silica and largely crystalline hafnia", "design": {"dopant": "Ga", "codopant": null, "share": 50}, "added_cations_1e14_per_cm2": {"Ga": 7.26}, "method": "Learned potentials made this structure. NEP89 quenched the two films, and PET-MAD relaxed them, and then, with every mass set to 25 u, melted the middle of the stack at 5000 K, held it at 3200 K for 4.5 ps, cooled it to 1400 K in 9 ps and then to 100 K, and relaxed it. r²SCAN at 500 eV (PAW, Γ point, dipole correction) then relaxed it for up to 12 steps, towards 0.12 eV/Å. Atoms tagged 0 stayed where the potentials put them, and those tagged 2 moved as one body. The undoped stacks' and crystalline oxides' values were calculated beforehand in the DFT code, with the same PAW files. A threshold shift is the vacuum step of a blank, which is the same stack with a layer of HfO₂, less this stack's.", "check_against_measurements": "This method missed its check: for six elements, differences between mean shifts were 0.32 V off, where 0.25 was allowed and predicting no change gives 0.44. That supports a large change's direction, and not its size. The other quantities are unchecked. No measured shift was compared for Ga.", "limits": "There is no silicon channel, gate metal or fixed charge, and the layer was put at the interface by hand. The potentials have no explicit long-range electrostatics. PET-MAD's energies favour large dipoles more than r²SCAN's do, so it probably exaggerates differences between layers. The slab's free faces can set its gap. The melt's height is fixed by an assumed volume for each oxide, which the added thickness mostly repeats.", "note": "This is one small glass. Its step scatters from glass to glass by 0.6 to 1.2 V, depending on the layer, so only the mean of many is a prediction. A state's shares are as the DFT code divides it among the atoms, and another division would give other shares.", "zero_of_the_shifts": "The blank only adds HfO₂ to HfO₂, which should shift nothing, yet its vacuum step lies 0.26 ± 0.05 V from that of the stack with no layer, for an unknown cause. So the zero of these shifts is unsure by about that much, and those from the blank were mostly more negative than the measured ones.", "threshold_shift_of_all_cells_V": {"mean": 0.137, "standard_error": 0.067, "cells": 128, "mean_from_the_stack_with_no_layer": 0.402}, "r2SCAN": {"vacuum_step_hafnia_less_silica_eV": -2.095, "slab_gap_eV": 3.794, "highest_filled_state_shares": {"Si": 0.01, "O": 0.95, "Hf": 0.02, "Ga": 0.02}, "lowest_empty_state_shares": {"Si": 0.0, "O": 0.48, "Hf": 0.42, "Ga": 0.1}, "threshold_shift_V": 0.163, "largest_force_left_eV_per_angstrom": 0.082, "dopants": {"Ga": {"effective_coordination_number": 4.09, "oxygen_bond_angstrom": 1.869, "share_of_its_oxygens_on_Si": 0.24, "share_of_its_oxygens_on_Hf": 0.84}}, "Si_O_Si_bridges": 40, "oxygens_on_one_Si": 16, "O_O_bonds": 0}, "structure_from_the_learned_potentials": {"cell_angstrom": [10.5, 10.5, 29.0], "elements": "Si O O O O Si Si O O O Si O Si O O Si Si O Si Si O O O O O O O Si O O Si O O O O O O O Si O Si Si O O Si O Si O O O O Si O O O O Si O O O Si O O Si O O Si O O Si Si Si O Hf Hf O O O O O O O O Hf O Hf O O O O O Hf O Hf O Hf O O O O O Hf Hf O O Hf Hf O O O O O Hf Hf O O O O Hf Hf O O O O Hf Hf O O O O Hf Hf O O Hf Hf O Hf Hf O O O Hf O O Ga Ga O Ga O O O O O Ga O Ga O O Ga O Ga Ga O", "tags": "00000101101101110010101010110010110000110110010101101101111000011010010022122212111111222121212112212111221211122211112212211211122222211221221111111111111111111111", "positions_angstrom": [[2.89, 8.423, 5.982], [7.888, 6.806, 6.33], [8.286, 2.009, 7.309], [9.665, 8.575, 5.834], [4.387, 8.602, 5.407], [8.883, 2.825, 11.43], [6.776, 9.222, 8.864], [1.952, 4.249, 11.125], [0.505, 5.162, 13.251], [8.072, 8.752, 8.0], [10.484, 10.176, 12.784], [10.128, 5.699, 10.835], [1.938, 3.24, 7.049], [7.126, 0.102, 9.592], [7.017, 0.392, 15.182], [8.722, 5.317, 10.077], [1.843, 8.073, 8.523], [3.144, 2.26, 6.57], [7.024, 1.922, 15.84], [1.388, 6.0, 6.524], [8.494, 3.726, 10.159], [4.971, 0.527, 5.817], [0.939, 8.935, 13.044], [1.742, 9.541, 5.625], [3.464, 2.162, 18.475], [8.966, 5.626, 8.519], [7.391, 6.018, 10.729], [10.036, 7.447, 16.877], [0.643, 9.047, 7.982], [0.4, 2.81, 6.745], [0.524, 1.315, 10.32], [2.182, 4.626, 6.286], [4.604, 6.614, 10.936], [8.258, 1.351, 11.522], [7.006, 9.18, 5.572], [5.868, 2.868, 6.261], [1.496, 6.551, 8.056], [10.315, 5.756, 6.227], [3.23, 7.468, 11.351], [6.349, 8.234, 10.031], [8.16, 8.385, 6.406], [6.845, 0.813, 11.0], [10.455, 2.56, 11.206], [10.125, 0.452, 6.354], [8.85, 5.644, 6.895], [2.132, 1.665, 10.318], [0.329, 9.528, 6.444], [2.471, 8.146, 10.038], [4.987, 1.571, 8.321], [8.47, 3.647, 12.716], [1.968, 6.613, 11.956], [9.874, 1.693, 7.326], [0.19, 10.49, 11.166], [5.937, 2.1, 10.753], [2.157, 7.042, 5.547], [5.762, 6.057, 15.479], [6.187, 7.047, 11.103], [5.643, 2.682, 15.616], [7.867, 4.406, 17.454], [5.635, 9.435, 7.737], [4.702, 1.822, 6.728], [6.578, 3.609, 8.623], [3.113, 8.473, 7.599], [0.958, 5.357, 11.722], [8.957, 9.626, 13.097], [1.97, 3.516, 8.634], [2.577, 3.223, 10.072], [10.328, 1.296, 8.811], [8.047, 4.34, 6.431], [5.422, 2.742, 9.384], [7.188, 3.207, 7.153], [5.518, 9.542, 6.124], [3.5, 2.067, 21.765], [10.499, 0.597, 23.158], [3.788, 2.376, 16.3], [6.995, 2.067, 21.77], [5.244, 4.554, 23.535], [5.25, 6.996, 23.586], [5.25, 8.15, 19.939], [5.251, 9.804, 23.532], [0.138, 6.219, 17.762], [10.352, 3.422, 18.378], [0.195, 3.391, 15.627], [3.402, 7.625, 19.206], [6.184, 10.391, 12.131], [0.063, 9.522, 19.39], [10.496, 4.595, 21.578], [10.494, 7.318, 21.773], [0.005, 9.846, 21.574], [8.364, 7.433, 17.123], [1.752, 9.801, 23.529], [7.097, 9.455, 13.535], [3.497, 4.596, 21.58], [3.468, 4.061, 19.22], [10.497, 2.07, 21.772], [7.239, 4.659, 19.405], [1.444, 0.617, 19.654], [3.498, 7.316, 21.776], [8.745, 4.554, 23.534], [2.358, 5.8, 19.392], [7.002, 7.314, 21.767], [1.707, 7.577, 14.2], [7.337, 1.133, 19.318], [1.638, 8.358, 19.996], [1.752, 1.743, 23.582], [3.5, 0.597, 23.157], [3.551, 0.561, 19.659], [8.744, 6.999, 23.593], [8.798, 8.568, 19.918], [9.391, 0.716, 19.248], [6.736, 9.622, 17.977], [3.504, 9.841, 21.575], [6.998, 5.848, 23.162], [8.746, 3.184, 22.06], [5.47, 0.869, 19.865], [5.832, 8.662, 14.969], [7.25, 1.714, 17.465], [8.231, 2.915, 19.896], [6.997, 0.599, 23.161], [8.747, 8.434, 22.058], [3.285, 9.571, 18.391], [1.745, 4.551, 23.534], [8.752, 9.807, 23.526], [6.382, 6.217, 18.378], [9.505, 4.295, 14.219], [1.747, 8.432, 22.058], [0.126, 7.309, 15.39], [0.052, 8.851, 17.545], [3.717, 4.317, 17.188], [5.245, 1.748, 23.588], [5.247, 3.187, 22.06], [5.251, 8.432, 22.059], [1.741, 6.993, 23.588], [6.998, 9.844, 21.577], [10.493, 5.847, 23.164], [7.128, 7.964, 18.958], [1.629, 3.379, 20.005], [1.748, 3.185, 22.058], [3.495, 5.846, 23.165], [3.391, 6.312, 14.581], [8.746, 1.747, 23.587], [6.999, 4.592, 21.579], [0.269, 5.194, 19.406], [4.392, 0.374, 16.389], [4.145, 3.562, 9.914], [4.911, 7.3, 14.028], [0.28, 2.002, 19.491], [6.391, 7.554, 12.675], [1.182, 1.876, 14.979], [1.802, 1.088, 16.554], [2.801, 2.66, 14.683], [8.36, 2.686, 15.368], [8.861, 5.724, 19.801], [3.682, 8.196, 12.733], [4.097, 5.848, 16.238], [3.815, 7.169, 17.427], [5.885, 9.86, 16.369], [2.546, 8.792, 15.402], [5.33, 3.79, 19.878], [7.326, 5.933, 16.434], [0.259, 0.979, 13.711], [9.282, 3.366, 16.89], [2.715, 10.011, 16.635], [8.495, 5.607, 15.071]]}, "structure_after_r2SCAN": {"cell_angstrom": [10.5, 10.5, 29.0], "elements": "Si O O O O Si Si O O O Si O Si O O Si Si O Si Si O O O O O O O Si O O Si O O O O O O O Si O Si Si O O Si O Si O O O O Si O O O O Si O O O Si O O Si O O Si O O Si Si Si O Hf Hf O O O O O O O O Hf O Hf O O O O O Hf O Hf O Hf O O O O O Hf Hf O O Hf Hf O O O O O Hf Hf O O O O Hf Hf O O O O Hf Hf O O O O Hf Hf O O Hf Hf O Hf Hf O O O Hf O O Ga Ga O Ga O O O O O Ga O Ga O O Ga O Ga Ga O", "tags": "00000101101101110010101010110010110000110110010101101101111000011010010022122212111111222121212112212111221211122211112212211211122222211221221111111111111111111111", "positions_angstrom": [[2.89, 8.423, 5.982], [7.888, 6.806, 6.33], [8.286, 2.009, 7.309], [9.665, 8.575, 5.834], [4.387, 8.602, 5.407], [8.906, 2.731, 11.387], [6.776, 9.222, 8.864], [1.915, 4.073, 11.164], [0.558, 5.172, 13.243], [8.072, 8.752, 8.0], [10.435, 9.929, 12.671], [10.118, 5.585, 10.83], [1.938, 3.24, 7.049], [7.102, 0.089, 9.614], [7.014, 0.113, 15.091], [8.726, 5.208, 10.043], [1.843, 8.073, 8.523], [3.144, 2.26, 6.57], [7.0, 1.654, 15.717], [1.388, 6.0, 6.524], [8.576, 3.6, 10.073], [4.971, 0.527, 5.817], [0.844, 8.653, 12.956], [1.742, 9.541, 5.625], [3.438, 1.781, 18.371], [8.966, 5.626, 8.519], [7.363, 5.865, 10.668], [9.982, 7.099, 16.795], [0.643, 9.047, 7.982], [0.4, 2.81, 6.745], [0.538, 1.202, 10.298], [2.182, 4.626, 6.286], [4.598, 6.545, 10.785], [8.216, 1.298, 11.576], [7.006, 9.18, 5.572], [5.868, 2.868, 6.261], [1.496, 6.551, 8.056], [10.315, 5.756, 6.227], [3.249, 7.387, 11.272], [6.411, 8.17, 10.006], [8.16, 8.385, 6.406], [6.807, 0.777, 11.03], [10.47, 2.395, 11.252], [10.125, 0.452, 6.354], [8.85, 5.644, 6.895], [2.143, 1.565, 10.254], [0.329, 9.528, 6.444], [2.477, 8.158, 10.03], [4.987, 1.571, 8.321], [8.539, 3.655, 12.621], [2.002, 6.48, 11.802], [9.874, 1.693, 7.326], [0.207, 10.332, 11.082], [5.931, 2.084, 10.76], [2.157, 7.042, 5.547], [5.722, 5.75, 15.374], [6.183, 6.932, 11.0], [5.603, 2.38, 15.469], [7.824, 4.061, 17.36], [5.635, 9.435, 7.737], [4.702, 1.822, 6.728], [6.578, 3.609, 8.623], [3.113, 8.473, 7.599], [0.965, 5.251, 11.675], [8.884, 9.406, 12.901], [1.97, 3.516, 8.634], [2.576, 3.134, 10.052], [10.328, 1.296, 8.811], [8.047, 4.34, 6.431], [5.426, 2.731, 9.385], [7.188, 3.207, 7.153], [5.518, 9.542, 6.124], [3.458, 1.629, 21.655], [10.458, 0.158, 23.048], [3.768, 2.037, 16.179], [6.954, 1.628, 21.659], [5.203, 4.116, 23.424], [5.209, 6.557, 23.475], [5.202, 7.758, 19.825], [5.21, 9.365, 23.421], [0.056, 5.848, 17.673], [10.304, 3.066, 18.257], [0.196, 3.119, 15.523], [3.352, 7.247, 19.077], [6.133, 10.314, 12.122], [0.021, 9.145, 19.3], [10.455, 4.156, 21.468], [10.452, 6.88, 21.662], [-0.037, 9.407, 21.463], [8.312, 7.113, 17.058], [1.71, 9.362, 23.419], [7.048, 9.244, 13.426], [3.455, 4.157, 21.469], [3.434, 3.677, 19.098], [10.456, 1.631, 21.661], [7.199, 4.28, 19.312], [1.414, 0.225, 19.575], [3.456, 6.877, 21.665], [8.704, 4.116, 23.423], [2.317, 5.406, 19.289], [6.96, 6.876, 21.656], [1.636, 7.272, 14.082], [7.3, 0.76, 19.166], [1.581, 7.951, 19.882], [1.71, 1.304, 23.471], [3.459, 0.158, 23.046], [3.53, 0.185, 19.56], [8.702, 6.56, 23.482], [8.764, 8.177, 19.818], [9.361, 0.342, 19.109], [6.733, 9.307, 17.898], [3.462, 9.402, 21.464], [6.956, 5.41, 23.052], [8.704, 2.746, 21.95], [5.446, 0.474, 19.786], [5.832, 8.385, 14.893], [7.167, 1.41, 17.345], [8.18, 2.527, 19.783], [6.955, 0.16, 23.05], [8.706, 7.996, 21.947], [3.254, 9.202, 18.286], [1.704, 4.112, 23.423], [8.71, 9.369, 23.415], [6.343, 5.856, 18.294], [9.584, 4.156, 14.156], [1.705, 7.993, 21.947], [0.083, 6.983, 15.312], [0.021, 8.492, 17.46], [3.686, 3.959, 17.071], [5.204, 1.309, 23.478], [5.205, 2.748, 21.95], [5.209, 7.994, 21.948], [1.7, 6.555, 23.477], [6.956, 9.406, 21.466], [10.451, 5.408, 23.053], [7.093, 7.614, 18.851], [1.593, 2.97, 19.883], [1.707, 2.746, 21.948], [3.453, 5.408, 23.055], [3.36, 6.025, 14.44], [8.704, 1.309, 23.477], [6.957, 4.154, 21.468], [0.224, 4.819, 19.317], [4.368, 0.044, 16.296], [4.133, 3.525, 9.917], [4.872, 7.065, 13.963], [0.278, 1.615, 19.288], [6.359, 7.38, 12.587], [1.144, 1.569, 14.895], [1.768, 0.759, 16.459], [2.763, 2.346, 14.585], [8.332, 2.422, 15.243], [8.82, 5.33, 19.736], [3.688, 8.028, 12.696], [4.043, 5.487, 16.085], [3.743, 6.767, 17.313], [5.892, 9.578, 16.284], [2.487, 8.451, 15.32], [5.29, 3.396, 19.758], [7.25, 5.604, 16.379], [0.197, 0.691, 13.65], [9.255, 3.089, 16.753], [2.685, 9.676, 16.539], [8.5, 5.329, 15.077]]}, "run_times": ["melt and quench of 2 cells with the learned potential PET-MAD, 64 runs (164 atoms): 2,658 to 6,344 s each on 4 vCPUs (AMD EPYC, Intel Xeon).", "r²SCAN relaxation, 128 runs (164 atoms): 89 to 1,094 s each on 16 vCPUs (AMD EPYC, Intel Xeon).", "HSE06 single point, 4 runs (164 atoms): 358 to 728 s each on 16 vCPUs (AMD EPYC, Intel Xeon)."]}